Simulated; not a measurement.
{"formula": "Cr2O3", "space_group": "R-3c", "property": "the optical frequencies, with the atoms that move in each", "method": {"name": "lattice dynamics at Γ, starting from the crystal as relaxed in r²SCANh", "program": "our DFT code", "run_in": "r²SCANh", "as_run": ["Our DFT code calculated the vibrations at Γ from displacements in r²SCANh, for the relaxed crystal, in its magnetic order. The force constants come from a coarser k-mesh than usual, on which soft polar vibrations come out too soft."], "in_general": "The harmonic frequencies at the zone centre of the primitive cell are calculated in the ground state's own method and magnetic order, for a metal or an insulator. They leave out the longitudinal shift, anharmonicity and the rest of the zone, so they can't show that a crystal is stable. Against 15 or more crystals' measurements, r²SCAN's and HSE06's highest frequency was typically 2 or 3% off, more if soft. Our DFT code gives the force constants, or VASP the forces on displaced atoms, from which our own scripts take them. The scripts impose the crystal's symmetry and the acoustic sum rule, and find the modes."}, "notes": ["Our DFT code calculated the vibrations at Γ from displacements in r²SCANh, for the relaxed crystal, in its magnetic order. The force constants come from a coarser k-mesh than usual, on which soft polar vibrations come out too soft."], "structure": {"cell": {"a": 4.946, "c": 13.593}, "sites": [["Cr", "12c", 0, 0, 0.1527], ["O", "18e", 0.3061, 0, 0.25]], "relaxed_in": "r²SCANh", "starting_structure": "a measured one from the Crystallography Open Database"}, "values": {"lowest_optical_vibration_at_Γ_in_cm⁻¹": 264, "highest_vibration_at_Γ_without_the_longitudinal_shift_in_cm⁻¹": 698}, "notes_on_the_results": {"notes": ["Optical vibrations at Γ in cm⁻¹, each with the element that has the largest share of its kinetic energy: 264 (96% Cr), 303 (93% Cr), 303 (×2, 89% Cr), 308 (×2, 97% Cr), 358 (×2, 65% O), 401 (×2, 70% Cr), 415 (85% O), 436 (100% Cr), 453 (×2, 95% O), 465 (97% O), 528 (×2, 99% O), 535 (83% O), 537 (×2, 78% O), 546 (93% O), 612 (×2, 95% O), 623 (×2, 93% O), 642 (100% O), 698 (100% O). In a polar crystal these are the transverse frequencies.", "Each element's frequency in cm⁻¹, if one of its atoms moved in every primitive cell, all in step, with the other atoms held, as a root mean square over sites and directions: Cr 336 and O 521. The root mean square of all the frequencies at Γ, with the three acoustic ones as zero, is 456 cm⁻¹."]}, "run_times": {"this_calculation": ["Our DFT code, r²SCANh finite-difference Γ-point phonons with their ground state (10 atoms, 50 k-points, spin-polarised): 6.7 min on 16 vCPUs (Intel Xeon)."]}}